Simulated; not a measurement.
{"film": "amorphous In–Ga–Zn oxide (In:Ga:Zn = 1:3:6)", "defect": "one H in an oxygen vacancy", "method": "Plane-wave PAW DFT in VASP 6.6.1, with the potentials In_d, Ga_d_GW, Zn, O and H, at 450 eV, in a periodic amorphous cell of about 72 metal atoms, made self-consistent at the one k-point (¼, ¼, ¼). Each run begins with a rough one in PBEsol, which in a charged cell gives a BRMIX warning, as it starts from neutral atoms. Every run is a single point at a structure that r²SCAN relaxed in our DFT code, in a cell that a learned potential had quenched. A defect's structure is a minimum from a search about one site. It needn't be the lowest there, nor its charge the stable one. The cell has one defect for about 100 O, and a uniform background cancels any charge. Its O are matched to the perfect film's by the least movement, which also names any vacant site, and a distance from the defect is from the nearest of that site and its H. r²SCAN and LAK are meta-GGAs, and HSE06 is a screened hybrid. A quadrupole coupling, as NMR sees it, is C_Q = eQV_zz/h, where V_zz is the largest principal value in size of the electric field gradient at the nucleus, with the atoms at rest and no spin. η is that tensor's asymmetry, from 0 to 1, and near 1 the sign of C_Q means little. Q is 2.85783 for ²H, −25.58 for ¹⁷O, 772 for ¹¹⁵In, 107 for ⁷¹Ga and 122 for ⁶⁷Zn, in mb (Pyykkö, Mol. Phys. 116, 1328, 2018), the last good to 8%. The cores are frozen, so their polarisation is left out. The atoms described are any H, any hydroxyl's O, the nearest metal to any H on metal and, where electrons are trapped, the nearby metal or pair of metals whose spheres gain most s electrons in r²SCAN. Beside an H, those must also match the metals that hold the electrons in our DFT code. If that leaves no O or no metal, the most changed one is added, which is that within 4 Å whose 1s level the defect moves most, up or down. In, Ga and Zn count as bonded to O within 2.65, 2.35 and 2.5 Å, and to H within 2.45, 2.2 and 2.25, and H to O within 1.3.", "film's_making": "The film is modelled by 8 cubic, periodic and stoichiometric cells of 154 atoms, with no surface and no hydrogen of their own. A learned potential cooled each from a melt, at 10 K/ps from 1,900 to 700 K, at no pressure. r²SCAN relaxed the cells to zero pressure, though a cube keeps a shear stress of about 1 GPa, and aged them: it put a vacancy (neutral, and +2) or a proton at each O, or a hydride beside each metal atom, relaxed, undid that and relaxed again, and kept any form that was over 0.04 eV lower with no O–O or metal–metal bond. A wider search can still find lower ones. A sputtered or ALD film isn't made so, and its structure may differ.", "known_errors": "Against PySCF's r²SCAN with all electrons in 11 small molecules, the gradients at In, Ga and Zn were on average 10 to 12% too small with the usual potentials, and 2 to 4% with semicore ones, which free the next s and p shells. With either they were about 4% too small at O, and 3% too large at H. In four cells of amorphous InGaZnO₄, semicore potentials raised In's by 10%, Ga's by 9% and Zn's by 4%. No value here is corrected for that. In five defects' cells with the usual potentials, a cutoff of 600 eV or four k-points moved an element's in r²SCAN by under 1% on average. No larger cell was tried, and no second code has repeated a film.", "lab_check": "Against seven measured couplings of Zn, Ga and O in crystalline oxides and hydroxides, r²SCAN's median miss was 20%, which misses our bar of 15%, LAK's 20% and HSE06's 18%. r²SCAN's were 20 to 26% too small at three Ga, 43% at the one Zn, and up to 17% too large at three O. With semicore potentials, which we tried afterwards, its median miss was 18%. We found none at In or H, or in a film.", "series": "Quadrupole couplings: single H atoms in oxygen vacancies in amorphous In–Ga–Zn oxide (In:Ga:Zn = 1:3:6)", "cell": {"name": "cell 5, site 100", "atoms_with_no_defect": "In7 Ga21 Zn42 O84", "side_Å": 12.36, "film's_density_g/cm³": 5.44}, "charge": "+1", "hydrogen_is": "H on metal", "metals_about_the_vacant_site_in_the_perfect_film": "GaZn3", "atoms_within_4_Å_of_the_defect_or_described_below,_by_their_numbers_in_this_cell,_xyz_in_Å": "the vacant site: -0.02 0.34 -0.84; H 153: 0.00 0.00 0.00; Zn 32: -0.09 -1.26 -1.05; Zn 57: 1.24 -0.55 1.11; Ga 27: 1.38 1.05 -2.47; O 80: 0.78 2.45 -1.37; O 78: 1.73 -0.75 -1.94; Zn 49: -1.22 1.28 1.99; O 95: 2.36 1.08 0.67; O 130: -2.24 -0.48 1.43; O 84: 0.43 0.25 2.76; O 90: -1.03 -1.57 -2.66; O 124: -0.89 -2.74 -0.03; Ga 16: 1.52 2.69 0.31; O 140: 1.62 -2.47 1.06; O 139: 0.41 0.98 -3.99; Ga 21: -1.78 -2.26 1.54; O 136: -1.96 2.56 -2.38; O 116: 0.09 3.08 1.52; Ga 18: -0.61 3.64 -1.88; Zn 34: -2.84 -0.86 -2.57; Zn 59: -3.18 2.08 -1.00; O 113: -2.58 2.41 0.88; O 127: -3.77 0.07 -1.11; O 149: 3.22 1.33 -2.58; Ga 19: 0.50 -3.85 0.57; Ga 10: -3.90 -0.26 0.74; In 5: 3.83 -0.43 -1.54; O 88: -0.79 -2.43 3.07", "nuclei": [{"nucleus": "²H of atom 153", "is": "an H on metal", "neighbours_(and_how_many_O_each_metal_has)": "Zn at 1.64 Å (3 O), Zn at 1.75 Å (3 O); nearest O at 2.68 and 2.70 Å", "C_Q_MHz": {"r²SCAN": 0.043, "LAK": 0.045, "HSE06": 0.044}, "η": {"r²SCAN": 0.86, "LAK": 0.84, "HSE06": 0.91}}, {"nucleus": "¹⁷O of atom 136", "is": "the most changed O within 4 Å", "neighbours_(and_how_many_O_each_metal_has)": "Ga at 1.80 Å (4 O), Zn at 1.90 Å (4 O), Zn at 1.97 Å (5 O)", "from_the_defect_Å": 3.32, "in_the_perfect_film": "Ga at 1.81 Å (4 O), Zn at 1.94 Å (4 O), Zn at 2.10 Å (5 O), Zn at 2.36 Å (5 O)", "moved_from_there_Å": 0.18, "in_the_perfect_film_in_r²SCAN": {"C_Q_MHz": 4.15, "η": 0.45}, "C_Q_MHz": {"r²SCAN": 5.55, "LAK": 5.12, "HSE06": 5.74}, "η": {"r²SCAN": 0.14, "LAK": 0.14, "HSE06": 0.16}}, {"nucleus": "⁶⁷Zn of atom 32", "is": "the nearest metal to an H on metal", "neighbours": "O at 1.88, 1.97 and 2.10 Å; H at 1.64 Å; nearest metal Zn at 2.64 Å", "from_the_defect_Å": 1.61, "in_the_perfect_film": "O at 1.92, 1.94, 1.97 and 2.04 Å; nearest metal Zn at 2.68 Å", "moved_from_there_Å": 0.56, "in_the_perfect_film_in_r²SCAN": {"C_Q_MHz": 21.6, "η": 0.56}, "C_Q_MHz": {"r²SCAN": 34.8, "LAK": 35.2, "HSE06": 35.6}, "η": {"r²SCAN": 0.55, "LAK": 0.55, "HSE06": 0.59}}], "other_atoms_within_4_Å": {"columns": "the atom (and its neighbours), its distance from the defect in Å, C_Q in MHz in the perfect film in r²SCAN, the same here in r²SCAN, LAK and HSE06, and η here in r²SCAN", "rows": ["Zn 57 (3 O and 1 H, was 4 O) 1.75 19.3 -14.9 -15.0 -15.4 0.88", "Ga 27 (4 O, was 5 O) 2.26 -10.5 18.7 18.9 19.4 0.54", "O 80 (Ga3, was Ga3Zn) 2.32 2.78 5.97 5.53 6.22 0.27", "O 78 (InGaZn2) 2.34 2.19 -2.37 -2.26 -2.45 0.95", "Zn 49 (5 O) 2.66 12.8 15.7 16.2 15.8 0.75", "O 95 (Ga2Zn) 2.68 4.44 3.68 3.45 3.86 0.83", "O 130 (Ga2Zn) 2.70 6.15 6.19 5.83 6.36 0.09", "O 84 (GaZn3) 2.80 2.61 1.83 1.75 1.90 0.56", "O 90 (InZn3) 2.82 -2.88 -2.47 -2.34 -2.62 0.55", "O 124 (Ga2Zn) 2.88 -3.80 3.32 3.12 3.42 0.75", "Ga 16 (4 O) 3.04 14.4 -15.2 -15.2 -16.0 0.78", "O 140 (GaZn2) 3.14 -5.32 -5.21 -5.02 -5.30 0.88", "O 139 (Ga2Zn) 3.24 4.43 4.49 4.25 4.69 0.61", "Ga 21 (4 O) 3.27 11.7 10.1 10.2 10.7 0.52", "O 116 (Ga2Zn2) 3.44 3.64 3.66 3.56 3.75 0.59", "Ga 18 (4 O) 3.51 17.7 -17.2 -17.2 -18.0 0.14", "Zn 34 (4 O, was 5 O) 3.52 16.5 15.4 15.6 15.9 0.86", "Zn 59 (4 O) 3.61 16.6 14.8 15.1 15.3 0.93", "O 113 (Zn4) 3.64 1.77 2.02 2.02 1.99 0.47", "O 127 (GaZn3) 3.77 2.86 -3.14 -2.95 -3.26 0.49", "O 149 (InGa2) 3.82 5.11 4.90 4.50 5.14 0.36", "Ga 19 (4 O) 3.93 20.8 18.2 18.2 18.9 0.75", "Ga 10 (4 O) 3.98 -12.2 -12.2 -12.1 -12.7 0.49", "In 5 (5 O) 3.99 330 296 294 312 0.52", "O 88 (Ga2Zn) 4.00 5.12 5.29 4.88 5.49 0.75"]}, "run_times": ["r²SCAN ground state, with core levels and field gradients, in VASP, 2 runs (154 atoms): 458 to 549 s each on 16 vCPUs (AMD EPYC, Intel Xeon).", "LAK ground state, with core levels and field gradients, in VASP (154 atoms): 650 s on 16 vCPUs (AMD EPYC).", "HSE06 ground state, with core levels and field gradients, in VASP (154 atoms): 2,757 s on 16 vCPUs (Intel Xeon)."]}